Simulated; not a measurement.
{"formula": "LiSrAl3N4", "space_group": "P-1", "property": "an insulator's quasiparticle gap, as photoemission measures it", "method": {"name": "a repeat of G₀W₀, starting from the crystal as relaxed in r²SCAN", "program": "VASP 6.6.1", "settings": {"start": "r²SCAN"}, "as_run": ["G₀W₀ was repeated only on a coarser k-mesh and with the smaller bases, with no estimate of the repeat's own error. The corrections for finer meshes and for the largest basis are our DFT code's in both results, and are unchecked."], "by_quantity": ["band gap, least direct gap: G₀W₀ from r²SCAN"], "the_first_calculation_in_general": "One step of many-body perturbation theory corrects a starting functional's band edges for screened exchange and correlation. Excitons, phonons and spin–orbit coupling, which usually lower absorption edges, are left out. Started from r²SCAN it averaged 0.1 eV above 24 simple solids' measured gaps, and started from HSE06 0.3, scattering by 0.2. From r²SCAN, shallow filled d levels left gaps too narrow, by 1.4 eV in CuCl and 0.5 in ZnO, probably partly because our basis is incomplete. Our DFT code calculates the quasiparticle levels. Our own scripts extrapolate them in plane waves and k-points, interpolate the corrections onto the crystal's denser bands, and for heavy atoms may estimate spin–orbit coupling from its effect in r²SCAN."}, "caution": "Some of these results are doubtful; see the notes after them.", "values": {"band_gap_by_G₀W₀_from_r²SCAN_in_eV": 4.81, "least_direct_gap_by_G₀W₀_from_r²SCAN_in_eV": 5.13, "excess_of_the_least_direct_gap_over_the_band_gap_by_G₀W₀_from_r²SCAN_in_eV": 0.32}, "structure": {"cell": {"a": 5.838, "b": 7.473, "c": 9.917, "alpha": 83.63, "beta": 76.83, "gamma": 79.59}, "sites": [["Li", "2i", 0.0313, 0.1738, 0.3881], ["Li", "2i", 0.2897, 0.3203, 0.8552], ["Sr", "2i", 0.4762, 0.1159, 0.1283], ["Sr", "2i", 0.4957, 0.366, 0.3727], ["Al", "2i", 0.031, 0.939, 0.1244], ["Al", "2i", 0.0524, 0.4543, 0.6232], ["Al", "2i", 0.0635, 0.7035, 0.8669], ["Al", "2i", 0.3216, 0.057, 0.6003], ["Al", "2i", 0.325, 0.5597, 0.1019], ["Al", "2i", 0.3318, 0.7915, 0.3525], ["N", "2i", 0.1144, 0.4171, 0.2202], ["N", "2i", 0.1263, 0.145, 0.9957], ["N", "2i", 0.1507, 0.6324, 0.4716], ["N", "2i", 0.1589, 0.9093, 0.7387], ["N", "2i", 0.3018, 0.7908, 0.1674], ["N", "2i", 0.331, 0.2952, 0.6438], ["N", "2i", 0.3373, 0.0228, 0.4117], ["N", "2i", 0.3488, 0.5686, 0.9075]], "relaxed_in": "r²SCAN", "starting_structure": "a calculated one from the Materials Project"}, "notes_on_the_results": {"notes": ["VASP repeated G₀W₀ from r²SCAN on the ground state's structure, with its own PAW files, on 2 k-points. A band edge lies off that mesh, so the two codes are taken to differ there as they do on it. VASP also repeated the runs that extrapolate the basis, up to a cutoff of 165 eV in the screening, on a coarse mesh. The corrections for finer meshes and higher cutoffs are our DFT code's.", "Band gap by G₀W₀: 4.81 eV with VASP's runs in place of those of our DFT code, against 4.78 from our DFT code alone. The least direct gap is 5.13 eV, against 5.11.", "G₀W₀ was repeated only on a coarser k-mesh and with the smaller bases, with no estimate of the repeat's own error. The corrections for finer meshes and for the largest basis are our DFT code's in both results, and are unchecked."]}, "run_times": {"this_calculation": ["VASP, G₀W₀@r²SCAN quasiparticle energies with their ground state, 2 runs (36 atoms, 2 k-points): 11 min (1,024 bands, 100 eV screening cutoff) and 15 min (1,088 bands, 105 eV screening cutoff) on 16 vCPUs (AMD EPYC).", "VASP, G₀W₀@r²SCAN quasiparticle energies with their ground state (36 atoms, 2 k-points, 2,100 bands, 165 eV screening cutoff): 20 min on 60 vCPUs (Intel Xeon).", "Together these used 27 vCPU-hours."]}}